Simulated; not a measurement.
{"formula": "Y3Au4Ge2Si2", "space_group": "Immm", "property": "Mössbauer parameters", "of": {"nucleus": "197Au"}, "method": {"name": "r²SCAN", "program": "dft", "known_error": "Those of linear gold(I) were 11 to 38% too small, and those of square-planar gold(III) up to 1.9 mm/s off, most of all where the measured one is near zero."}, "notes": ["Spin–orbit coupling is left out, which can move the gradients at and beside Au. In our tests it moved some heavy elements' by next to nothing, and Bi's in Bi₂Se₃ by over half."], "values": {"sites": {"Au": {"isomer_shift_mm_per_s": null, "quadrupole_splitting_mm_per_s": -1.07, "Vzz_1e21_V_per_m2": -9.74, "asymmetry": 0.48, "Vzz_axis": "at 57° to its shortest bond (to Ge)"}}}, "structure": {"cell": {"a": 4.282, "b": 6.934, "c": 14.396}, "sites": [["Y", "2a", 0, 0, 0], ["Y", "4j", 0.5, 0, 0.3737], ["Au", "8l", 0, 0.2992, 0.3284], ["Ge", "4h", 0, 0.1857, 0.5], ["Si", "4i", 0, 0, 0.2163]], "relaxed_in": "r²SCAN", "starting_structure": "a calculated one from the Open Quantum Materials Database"}, "ground_state": {"method": "r²SCAN", "program": "dft", "energy_above_hull_meV_per_atom": 33, "magnetic_order": "none"}, "notes_on_the_results": {"notes": ["The parameters are for atoms at rest. Velocities are for the γ ray of 77.3 keV. The splitting has the sign of eQVzz, for the ground level's tabulated quadrupole moment Q of +547 mb (Stone, IAEA, INDC(NDS)-0833, 2021).", "At Au the isomer shift comes out as +2.37 mm/s.", "By Löwdin's projections in the DFT code, Au's d orbitals hold 9.58 electrons, and dxy + dx²−y² − (dxz + dyz)/2 − dz² is +0.03, with z along the axis of Vzz. These counts move charge from anions to cations, so they compare only between sites with like neighbours, and to about 0.03 electron. A positive imbalance makes Vzz more positive, but uneven p orbitals, which aren't counted, often outweigh it.", "The isomer shift is against a source in Pt, from the density at the nucleus by a straight line that is fitted to the measured shifts of 12 sites. It misses those by nearly a fifth of their range, so the shift isn't given as a value."]}, "run_times": {"this_property": ["r²SCAN single point with electric field gradients (11 atoms, 1,024 k-points): 2.7 min on 4 vCPUs (Intel Xeon).", "r²SCAN single point with electric field gradients on a coarser k-mesh as a check (11 atoms, 432 k-points): 52 s on 4 vCPUs (Intel Xeon).", "r²SCAN single point (11 atoms, 432 k-points): 41 s on 4 vCPUs (AMD EPYC).", "Together these used 17 vCPU-minutes."]}}